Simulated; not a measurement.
{"formula": "SrCaCrF7", "space_group": "Pnma", "property": "surface energy and band edges", "of": {"face": "(0 0 1)", "termination": "Ca, with 2 F at 0.60 Å beneath it as cut"}, "method": {"name": "r²SCAN+U (U = 1 eV on Cr) on a slab, with HSE06 for the band edges that are marked so", "program": "dft", "known_error": "Magnets with a gap are untested, and on ten faces of other crystals ionisation energies were on average 0.8 eV too low in r²SCAN and 0.4 eV off in HSE06, and up to 1.7 and 1.1 too low. No slab in those tests had a U."}, "notes": ["The slab was started in the crystal's magnetic order, and no other was tried at the face.", "The band edges are the crystal's own, and leave out the face's states in the gap.", "The moments are sizes, for each element's outermost atoms, however deep those lie. Each is within a sphere whose radius is about 0.4 of its atom's shortest bond, so a change in that bond at the face changes the value by that alone.", "The cut parts a slightly buckled plane of atoms, and a face that ends in the whole plane can have very different values.", "The cut breaks 10.4 Ca–F (2.26 to 2.36 Å) and 10.4 Sr–F (2.54 to 2.88 Å) bonds per nm², for the two new faces together.", "With a U, the d or f electrons at a face may have several states, and no other was sought.", "The slab is bare and stoichiometric. A learned potential (PET-OMat) chose its cut and starting positions, from which r²SCAN+U relaxed it, with its middle held. A reconstruction may have been missed.", "The remaining notes are on the crystal's structure and ground state.", "In our tests on five chlorides and bromides, the gap in r²SCAN with a U was up to 1.5 eV too narrow. We have tested no fluoride, whose gap may be several eV too narrow.", "r²SCAN+U can choose the wrong magnetic order, or give one to a crystal that really has none."], "caution": "Some of these results are doubtful; see the notes after them.", "values": {"surface_energy_J_per_m2": 0.79, "ionisation_energy_eV": 5.29, "electron_affinity_eV": 1.14, "ionisation_energy_hse06_eV": 6.44, "electron_affinity_hse06_eV": 0.5, "gap_at_face_eV": 3.82, "filled_surface_states_above_valence_top_eV": 0.17, "empty_surface_states_below_conduction_bottom_eV": 0.16, "tensile_surface_stress_averaged_over_directions_N_per_m": 0.4, "outer_atoms_move_out_from_slab_middle_A": {"Ca": -0.34}, "moment_within_spheres_of_topmost_atoms_μB": {"Cr": 2.4}, "their_moment_within_spheres_in_the_crystal_μB": {"Cr": 2.38}}, "structure": {"cell": {"a": 7.936, "b": 7.298, "c": 9.847}, "sites": [["Sr", "4c", 0.1967, 0.25, 0.1087], ["Ca", "4c", 0.3791, 0.25, 0.7562], ["Cr", "4c", 0.1833, 0.25, 0.4445], ["F", "4c", 0.1237, 0.25, 0.8606], ["F", "4c", 0.3927, 0.25, 0.3554], ["F", "4c", 0.4625, 0.25, 0.9769], ["F", "8d", 0.1152, 0.065, 0.3172], ["F", "8d", 0.2396, 0.5769, 0.0775]], "relaxed_in": "r²SCAN+U (U = 1 eV on Cr)", "starting_structure": "a calculated one from the Materials Project", "slab": {"atoms": 120, "thickness_A": 29.5, "surface_cell": {"a": 7.3, "b": 7.94, "gamma": 90.0}}}, "ground_state": {"method": "r²SCAN+U", "program": "dft", "energy_above_hull_meV_per_atom": 1, "magnetic_order": "ferromagnetic", "kind_of_order_is_decided_in_this_method": false}, "notes_on_the_results": {"notes": ["The lowest of the face's empty states lies only 1.30 eV under the vacuum level, and so may reach well outside the face.", "The remaining notes are on the crystal's structure and ground state.", "The magnetic order is undecided, since the lowest states are too close to rank with confidence."]}, "run_times": {"this_property": ["The learned potential PET-OMat, first guess at the structure, which DFT may not use (40 atoms): 10 s on 4 vCPUs (AMD EPYC).", "The learned potential PET-OMat, screening and relaxations of candidate slabs, 4 runs: from 82 s (at most 96 atoms, 1 face) to 14 min (at most 200 atoms, 7 faces) on 16 vCPUs (AMD EPYC), summing to 22 min.", "r²SCAN+U relaxation in a fixed cell, 8 runs (spin-polarised, cell with vacuum): from 83 s (80 atoms, 6 k-points, 6 steps) to 3.4 min (120 atoms, 6 k-points, 7 steps) on 16 vCPUs, summing to 21 min.", "r²SCAN+U single point, 5 runs (spin-polarised): from 52 s (40 atoms, 3×3×3 k-mesh) to 2.3 min (80 atoms, 9 k-points, cell with vacuum) on 4 vCPUs, summing to 7.5 min.", "r²SCAN+U single point, 10 runs (spin-polarised, cell with vacuum): from 44 s (80 atoms, 4 k-points) to 3.8 min (120 atoms, 9 k-points) on 16 vCPUs (Intel Xeon), summing to 18 min.", "r²SCAN+U single point with band energies, 5 runs (spin-polarised): from 28 s (40 atoms, 3×3×3 k-mesh, bands at 1 k-point) to 9.4 min (120 atoms, 9 k-points, bands at 16 k-points, cell with vacuum) on 16 vCPUs (Intel Xeon), summing to 24 min.", "r²SCAN+U single point with band energies (40 atoms, 12 k-points, bands at 1 k-point, spin-polarised): 71 s on 4 vCPUs (Intel Xeon).", "HSE06 single point with band energies (40 atoms, 12 k-points, bands at 5 k-points, spin-polarised): 81 s on 32 vCPUs (Intel Xeon).", "HSE06 single point, 4 runs (80 atoms, 4 k-points, spin-polarised, cell with vacuum): 4.2 to 7.5 min each on 16 vCPUs (Intel Xeon), summing to 26 min.", "Together these used 31 vCPU-hours.", "These runs were for 4 cuts of its faces together."]}}